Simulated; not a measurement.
{"material": "amorphous Al₈₅Sc₉Zr₆ oxide", "family": "amorphous high-κ oxides", "design": {"base": "Al", "second": "Sc", "second_percent": 9, "third": "Zr", "third_percent": 6, "fourth": null, "fourth_percent": 0, "nitrogen": 0}, "nominal_atomic_percent": {"Al": 33.6, "O": 60.47, "Sc": 3.56, "Zr": 2.37}, "method": "One cell of this glass, which learned potentials quenched from the melt and DFT then relaxed. One cell's values scatter about the glass's. Springs kept the hot anions from pairing. So fast a quench leaves more disorder than a real glass has, and the composition may really crystallise or unmix. VASP then calculated the cells in r²SCAN+rVV10 at one k-point, without spin. A cell counts as relaxed if no force is over 0.15 eV/Å. A learned potential proposes how the ions follow a strain or a field, and directions in which it slides are pinned. That can leave one cell's modulus a fifth too high. The moduli are Voigt's averages, an upper bound. Neighbours are counted within 1.32 times the cation's usual distance to its three nearest anions, and their means are over the cations. The mean bond length averages each kind of bond's median. The formation energy is from the elements' crystals and molecules, whose runs had their own cutoff and k-meshes, with no correction. The electrons' responses are plain r²SCAN's. The spectrum is of independent electrons on a finer mesh, with the empty bands raised by HSE06's shift. Tauc's line is fitted where α is 30,000 to 200,000 per cm, and no gap is given where it ends well below the cells' lowest transitions. The index is at 633 nm, from ε∞ in a finite field, with that spectrum's dispersion.", "check_against_measurements": {"summary": "Against measurements on dense films and bulk glasses of oxides and oxynitrides, this method's mean error, and its root-mean-square error in a change, were: density 1% low and 5% (45 cases); Young's modulus 18% low and 21% (29 cases); index 1% high and 3% (34 cases); dielectric constant κ 3% low and 37% (76 cases); Tauc gap 13% low and 23% (31 cases, and 1 with no value). Over amorphous materials of all sorts, they were 1% high and 2% for 50 bond lengths, and 1% high and 13% for 53 coordination numbers. No formation energy or thermal conductivity was compared.", "properties": {"density": {"bar": "met", "least_change_taken_as_resolved": "12%"}, "Young's modulus": {"bar": "missed, with an error in a change of 21% (23% among films), against a bar of 11% and 64% for predicting no change", "least_change_taken_as_resolved": "26%"}, "refractive index": {"bar": "missed, with an error in a change of 4.1% among films, against a bar of 3.5% and 19% for predicting no change", "least_change_taken_as_resolved": "7%"}, "dielectric constant κ": {"bar": "missed, with an error in a change of 37% (45% among films), against a bar of 15% and 90% for predicting no change", "least_change_taken_as_resolved": "57%"}, "Tauc gap": {"bar": "missed, with an error in a change of 23%, against a bar of 9% and 39% for predicting no change", "least_change_taken_as_resolved": "26%"}, "mean bond length": {"bar": "missed, with an error in a change of 2.7% among films, against a bar of 2% and 22% for predicting no change", "least_change_taken_as_resolved": "4%"}, "mean coordination number": {"bar": "missed, with an error in a change of 13% (15% among films), against a bar of 10% and 69% for predicting no change", "least_change_taken_as_resolved": "17%"}}}, "atoms_in_the_cell": {"Al": 33, "O": 60, "Sc": 3, "Zr": 3}, "density_g_per_cm3": 3.559, "youngs_modulus_gpa": 159.835, "mean_coordination": 4.846, "mean_bond_length_angstrom": 1.869, "formation_energy_ev_per_atom": -3.312, "static_dielectric_constant": 10.575, "refractive_index": 1.776, "tauc_gap_ev": 5.931, "bulk_modulus_gpa": 141.503, "shear_modulus_gpa": 60.925, "electronic_dielectric_constant": 3.098, "hse06_gap_between_levels_at_gamma_ev": 5.543, "failures": [], "structure_from_the_learned_potential": {"cubic_cell_side_angstrom": 10.187, "positions_angstrom": {"Al": [[7.394, 5.823, 1.644], [0.974, 3.342, 7.2], [1.823, 5.295, 2.227], [4.669, 2.065, 0.357], [5.949, 4.522, 9.583], [2.067, 3.516, 4.602], [8.762, 9.241, 8.465], [3.951, 2.875, 7.577], [3.675, 7.022, 0.734], [3.764, 6.455, 8.143], [1.33, 7.811, 3.25], [6.661, 7.174, 4.195], [1.346, 0.54, 3.34], [8.599, 8.744, 2.681], [9.42, 1.641, 5.39], [1.702, 4.742, 9.473], [6.368, 7.382, 9.525], [0.353, 6.978, 7.805], [9.303, 8.121, 5.302], [2.089, 2.387, 1.529], [0.559, 7.706, 0.342], [4.797, 5.039, 5.293], [2.221, 7.09, 5.88], [9.456, 0.526, 0.947], [4.893, 8.012, 6.238], [4.71, 4.648, 2.593], [4.026, 9.391, 3.92], [8.961, 5.294, 9.204], [5.789, 0.213, 8.154], [4.419, 1.839, 3.381], [6.628, 2.836, 5.451], [7.829, 5.78, 6.305], [7.293, 9.845, 5.777]], "O": [[7.706, 8.813, 4.428], [6.28, 1.806, 1.059], [2.377, 8.277, 0.322], [5.844, 9.501, 6.611], [1.995, 6.591, 4.241], [8.679, 9.213, 6.685], [1.731, 4.017, 0.898], [9.881, 2.064, 7.037], [2.361, 9.257, 3.2], [3.156, 8.694, 5.738], [7.631, 1.325, 5.518], [2.935, 1.419, 0.271], [4.113, 3.003, 1.885], [3.675, 4.195, 4.196], [7.415, 7.37, 2.507], [6.422, 6.814, 6.071], [5.235, 7.861, 0.64], [2.442, 1.988, 3.343], [5.034, 0.276, 9.778], [2.009, 6.429, 7.579], [4.073, 0.746, 4.833], [5.143, 8.135, 4.346], [0.713, 0.661, 4.99], [4.855, 3.212, 9.179], [8.324, 4.593, 2.429], [1.061, 4.191, 3.291], [4.213, 8.208, 8.139], [7.609, 4.1, 9.149], [7.8, 4.118, 5.767], [6.001, 2.654, 3.791], [0.55, 7.72, 6.197], [0.402, 6.061, 9.663], [2.457, 3.722, 8.201], [10.125, 8.261, 8.901], [5.902, 4.919, 1.175], [5.778, 5.538, 3.858], [0.008, 3.924, 8.696], [0.735, 4.233, 5.708], [1.754, 10.117, 7.98], [0.761, 1.059, 1.783], [9.156, 2.53, 3.902], [8.015, 0.17, 2.118], [7.073, 8.921, 9.006], [7.824, 6.425, 0.006], [8.927, 2.284, 0.694], [8.915, 6.148, 7.631], [3.199, 5.831, 9.704], [8.643, 6.463, 4.87], [4.105, 1.059, 7.64], [3.988, 6.289, 6.275], [5.565, 6.01, 8.671], [5.194, 3.6, 6.37], [7.035, 1.427, 8.073], [2.485, 2.53, 6.137], [3.502, 5.912, 2.098], [10.04, 8.618, 3.741], [9.694, 8.861, 1.208], [4.745, 0.187, 2.555], [9.289, 0.433, 9.366], [0.93, 6.779, 1.876]], "Sc": [[9.441, 4.512, 4.176], [7.753, 2.561, 2.299], [6.138, 9.968, 1.241]], "Zr": [[3.077, 9.818, 9.34], [8.647, 2.304, 8.818], [2.518, 0.459, 6.24]]}}, "structure_relaxed_by_dft": {"cubic_cell_side_angstrom": 10.177, "positions_angstrom": {"Al": [[7.39, 5.822, 1.639], [0.979, 3.333, 7.189], [1.822, 5.288, 2.233], [4.659, 2.056, 0.365], [5.943, 4.511, 9.575], [2.057, 3.498, 4.592], [8.759, 9.23, 8.453], [3.949, 2.865, 7.577], [3.672, 7.018, 0.739], [3.768, 6.446, 8.135], [1.333, 7.8, 3.239], [6.66, 7.169, 4.194], [1.333, 0.53, 3.333], [8.589, 8.734, 2.675], [9.406, 1.635, 5.384], [1.705, 4.737, 9.459], [6.368, 7.376, 9.513], [0.358, 6.961, 7.794], [9.298, 8.121, 5.294], [2.078, 2.39, 1.533], [0.553, 7.697, 0.336], [4.781, 5.018, 5.286], [2.223, 7.072, 5.868], [9.44, 0.531, 0.945], [4.895, 8.007, 6.229], [4.71, 4.637, 2.592], [4.026, 9.386, 3.914], [8.957, 5.289, 9.198], [5.773, 0.224, 8.144], [4.409, 1.843, 3.388], [6.621, 2.825, 5.458], [7.813, 5.779, 6.308], [7.282, 9.834, 5.768]], "O": [[7.706, 8.807, 4.42], [6.275, 1.804, 1.06], [2.369, 8.263, 0.323], [5.833, 9.499, 6.606], [1.987, 6.57, 4.228], [8.671, 9.207, 6.676], [1.735, 4.017, 0.894], [9.871, 2.063, 7.026], [2.36, 9.245, 3.198], [3.155, 8.678, 5.731], [7.621, 1.322, 5.507], [2.927, 1.421, 0.276], [4.112, 2.998, 1.89], [3.664, 4.18, 4.188], [7.406, 7.363, 2.502], [6.427, 6.838, 6.073], [5.232, 7.851, 0.638], [2.428, 1.981, 3.342], [5.031, 0.279, 9.771], [2.013, 6.406, 7.563], [4.068, 0.747, 4.833], [5.149, 8.136, 4.336], [0.698, 0.649, 4.982], [4.849, 3.203, 9.175], [8.319, 4.598, 2.432], [1.054, 4.171, 3.277], [4.206, 8.203, 8.132], [7.603, 4.098, 9.139], [7.781, 4.117, 5.77], [5.991, 2.658, 3.795], [0.555, 7.712, 6.186], [0.407, 6.057, 9.647], [2.463, 3.716, 8.189], [10.125, 8.254, 8.883], [5.905, 4.907, 1.176], [5.771, 5.533, 3.865], [0.02, 3.922, 8.686], [0.737, 4.23, 5.697], [1.746, 10.121, 7.984], [0.755, 1.056, 1.776], [9.139, 2.534, 3.903], [8.009, 0.173, 2.117], [7.072, 8.911, 8.994], [7.821, 6.422, 0.004], [8.915, 2.291, 0.695], [8.914, 6.136, 7.619], [3.198, 5.831, 9.695], [8.627, 6.461, 4.866], [4.093, 1.054, 7.637], [3.995, 6.283, 6.264], [5.562, 6.0, 8.666], [5.177, 3.584, 6.365], [7.023, 1.436, 8.058], [2.47, 2.517, 6.128], [3.503, 5.9, 2.093], [10.034, 8.605, 3.729], [9.676, 8.851, 1.198], [4.731, 0.197, 2.547], [9.273, 0.436, 9.355], [0.922, 6.766, 1.871]], "Sc": [[9.434, 4.517, 4.173], [7.745, 2.576, 2.3], [6.141, 9.962, 1.244]], "Zr": [[3.074, 9.808, 9.341], [8.642, 2.304, 8.806], [2.503, 0.449, 6.235]]}}, "run_times": ["melt and quench on the learned potential PET-MAD-S 1.6 (with VASP's single points, to correct its pressure), 6 runs (99 to 101 atoms): 5,397 to 7,925 s each on 4 vCPUs (AMD EPYC).", "r²SCAN+rVV10 relaxation in VASP, 6 runs (99 to 101 atoms): 335 to 462 s each on 16 vCPUs (AMD EPYC, Intel Xeon).", "r²SCAN response to a field in VASP, 4 runs (99 to 101 atoms): 741 to 1,532 s each on 16 vCPUs (AMD EPYC).", "r²SCAN+rVV10 force constants in VASP, 4 runs (99 to 101 atoms): 422 to 882 s each on 16 vCPUs (AMD EPYC).", "r²SCAN+rVV10 elastic constants in VASP, 6 runs (99 to 101 atoms): 674 to 1,231 s each on 16 vCPUs (AMD EPYC, Intel Xeon).", "HSE06 levels in VASP, 4 runs (99 to 101 atoms): 142 to 160 s each on 16 vCPUs (AMD EPYC, Intel Xeon).", "r²SCAN optical spectrum in VASP, 4 runs (99 to 101 atoms): 379 to 798 s each on 16 vCPUs (AMD EPYC, Intel Xeon)."]}